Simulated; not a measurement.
{"formula": "Mg3(BO3)(OH)3", "space_group": "P6_3/m", "property": "quasiparticle band gap", "method": {"name": "G₀W₀ from r²SCAN, without phonons or spin–orbit coupling", "program": "dft", "known_error": "In our tests on 11 crystals to which it gave over 7 eV, G₀W₀ from r²SCAN missed the measured band gap by 0.45 eV on average and by up to 0.9, and was too wide in all five oxides and too narrow in three of four fluorides."}, "notes": ["Excitons absorb light below this gap: by some tens of meV in a covalent semiconductor, by up to several tenths of an eV in an oxide, and by 1 to 4 eV where molecular ions or separate groups, such as NO₂⁻ or VO₄³⁻, hold them.", "The DFT code gives the quasiparticle levels, and our own scripts extrapolate them in plane waves and k-points and interpolate them onto a denser mesh of k-points.", "Coordinates of k are in the reciprocal axes of the conventional cell."], "caution": "Some of these results are doubtful; see the notes after them.", "structure": {"cell": {"a": 9.013, "c": 3.15}, "sites": [["Mg", "6h", 0.3767, 0.0336, 0.25], ["H", "6h", 0.1712, 0.1667, 0.25], ["B", "2c", "1/3", "2/3", 0.25], ["O", "6h", 0.1572, 0.6013, 0.25], ["O", "6h", 0.292, 0.2064, 0.25]], "relaxed_in": "r²SCAN", "starting_structure": "a calculated one from the Materials Project"}, "values": {"band_gap_eV": 7.07, "gap_type": "indirect, but nearly direct", "valence_top_at": "near k = (0.13, 0.2, 0.21)", "conduction_bottom_at": "Γ", "least_direct_gap_eV": 7.09, "least_direct_gap_at": "Γ", "numerical_error_eV": 0.1, "quasiparticle_weight_at_valence_top": 0.81, "quasiparticle_weight_at_conduction_bottom": 0.87, "gap_between_the_same_states_in_r²SCAN_eV": 4.1, "gap_between_the_same_states_with_bare_exchange_eV": 13.9}, "ground_state": {"method": "r²SCAN", "program": "dft", "energy_above_hull_meV_per_atom": 11, "band_gap_eV": 4.1, "magnetic_order": "none"}, "notes_on_the_results": {"notes": ["Other k-points, in another valley or along a flat band, lie so near an edge in energy that whether the gap is direct is too close to tell. Taken at face value, the valence band is 0.02 eV lower at Γ than at a point near k = (0.13, 0.2, 0.21).", "In r²SCAN the valence-band top is at Γ, where G₀W₀'s band is too near its own top to tell which is higher.", "On 54 k-points, with the screening and the empty bands cut off at 100 eV, G₀W₀'s gap is an unconverged 6.45 eV. Extrapolating the mesh, from 20 and 54 points, changes that by −0.01 eV. Extrapolating the basis, by runs with harder PAW files and cutoffs of up to 260 eV on a coarser mesh, and by a remainder that is fitted to higher cutoffs in small cells, changes it by +0.63 eV. The numerical error is about ±0.10 eV, mostly from the basis."]}, "run_times": {"this_property": ["G₀W₀@r²SCAN quasiparticle energies with their ground state, 4 runs (26 atoms): from 18 s (3 k-points, 575 bands, 100 eV screening cutoff) to 54 s (20 k-points, 575 bands, 100 eV screening cutoff) on 4 vCPUs (Intel Xeon), summing to 2.5 min.", "G₀W₀@r²SCAN quasiparticle energies with their ground state, 2 runs (26 atoms): 53 s (3 k-points, 2,182 bands, 260 eV screening cutoff) and 62 s (54 k-points, 575 bands, 100 eV screening cutoff) on 16 vCPUs (Intel Xeon).", "r²SCAN single point with band energies (26 atoms, 63 k-points, bands at 14 k-points): 13 s on 4 vCPUs (Intel Xeon).", "Together these used 42 vCPU-minutes."]}}